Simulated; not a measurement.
{"film": "amorphous In–Ga–Zn oxide (In:Ga:Zn = 5:1:6)", "defect": "an oxygen vacancy", "method": "Plane-wave PAW DFT in VASP 6.6.1, with the potentials In_d, Ga_d_GW, Zn, O and H, at 450 eV, in a periodic amorphous cell of about 72 metal atoms, made self-consistent at the one k-point (¼, ¼, ¼). Each run begins with a rough one in PBEsol, which in a charged cell gives a BRMIX warning, as it starts from neutral atoms. Every run is a single point at a structure that r²SCAN relaxed in our DFT code, in a cell that a learned potential had quenched. A defect's structure is a minimum from a search about one site. It needn't be the lowest there, nor its charge the stable one. The cell has one defect for about 100 O, and a uniform background cancels any charge. Its O are matched to the perfect film's by the least movement, which also names any vacant site, and a distance from the defect is from the nearest of that site and its H. r²SCAN and LAK are meta-GGAs, and HSE06 is a screened hybrid. A quadrupole coupling, as NMR sees it, is C_Q = eQV_zz/h, where V_zz is the largest principal value in size of the electric field gradient at the nucleus, with the atoms at rest and no spin. η is that tensor's asymmetry, from 0 to 1, and near 1 the sign of C_Q means little. Q is 2.85783 for ²H, −25.58 for ¹⁷O, 772 for ¹¹⁵In, 107 for ⁷¹Ga and 122 for ⁶⁷Zn, in mb (Pyykkö, Mol. Phys. 116, 1328, 2018), the last good to 8%. The cores are frozen, so their polarisation is left out. The atoms described are any H, any hydroxyl's O, the nearest metal to any H on metal and, where electrons are trapped, the nearby metal or pair of metals whose spheres gain most s electrons in r²SCAN. Beside an H, those must also match the metals that hold the electrons in our DFT code. If that leaves no O or no metal, the most changed one is added, which is that within 4 Å whose 1s level the defect moves most, up or down. In, Ga and Zn count as bonded to O within 2.65, 2.35 and 2.5 Å, and to H within 2.45, 2.2 and 2.25, and H to O within 1.3.", "film's_making": "The film is modelled by 7 cubic, periodic and stoichiometric cells of 162 atoms, with no surface and no hydrogen of their own. A learned potential cooled each from a melt, at 10 K/ps from 1,900 to 700 K, at no pressure. 1 more of this film's cells was dropped for beginning to crystallise. r²SCAN relaxed the cells to zero pressure, though a cube keeps a shear stress of about 1 GPa, and aged them: it put a vacancy (neutral, and +2) or a proton at each O, or a hydride beside each metal atom, relaxed, undid that and relaxed again, and kept any form that was over 0.04 eV lower with no O–O or metal–metal bond. A wider search can still find lower ones. A sputtered or ALD film isn't made so, and its structure may differ.", "known_errors": "Against PySCF's r²SCAN with all electrons in 11 small molecules, the gradients at In, Ga and Zn were on average 10 to 12% too small with the usual potentials, and 2 to 4% with semicore ones, which free the next s and p shells. With either they were about 4% too small at O, and 3% too large at H. In four cells of amorphous InGaZnO₄, semicore potentials raised In's by 10%, Ga's by 9% and Zn's by 4%. No value here is corrected for that. In five defects' cells with the usual potentials, a cutoff of 600 eV or four k-points moved an element's in r²SCAN by under 1% on average. No larger cell was tried, and no second code has repeated a film.", "lab_check": "Against seven measured couplings of Zn, Ga and O in crystalline oxides and hydroxides, r²SCAN's median miss was 20%, which misses our bar of 15%, LAK's 20% and HSE06's 18%. r²SCAN's were 20 to 26% too small at three Ga, 43% at the one Zn, and up to 17% too large at three O. With semicore potentials, which we tried afterwards, its median miss was 18%. We found none at In or H, or in a film.", "series": "Quadrupole couplings: oxygen vacancies in amorphous In–Ga–Zn oxide (In:Ga:Zn = 5:1:6)", "cell": {"name": "cell 6, site 120", "atoms_with_no_defect": "In30 Ga6 Zn36 O90", "side_Å": 12.75, "film's_density_g/cm³": 6.14}, "charge": "+2", "metals_about_the_vacant_site_in_the_perfect_film": "In2Zn2", "atoms_within_4_Å_of_the_defect_or_described_below,_by_their_numbers_in_this_cell,_xyz_in_Å": "the vacant site: 0.00 0.00 0.00; Zn 37: 0.29 -0.40 2.08; In 4: -0.22 0.31 -2.15; In 10: 2.10 -1.46 -0.37; O 96: -1.53 -0.93 1.90; O 86: 0.36 -2.62 -0.31; Zn 42: -2.63 0.35 0.93; O 90: 1.92 -1.26 1.73; O 147: 1.17 2.01 -1.74; O 100: 1.83 -0.58 -2.24; O 87: -1.80 1.79 -1.58; Zn 67: -1.09 -2.68 1.08; O 110: -1.59 -1.40 -2.35; O 77: 0.49 1.27 2.93; Zn 55: -0.68 2.65 2.32; O 152: -2.45 2.06 1.69; O 108: -3.70 -0.34 -0.46; Zn 70: -3.03 -2.08 -1.04; O 85: -0.56 3.73 0.67; O 73: 3.87 0.02 -0.36; In 23: 3.18 1.52 -1.72", "nuclei": [{"nucleus": "¹⁷O of atom 96", "is": "the most changed O within 4 Å", "neighbours_(and_how_many_O_each_metal_has)": "Zn at 1.90 Å (3 O), Zn at 1.95 Å (4 O), Zn at 1.98 Å (4 O), Zn at 2.09 Å (4 O)", "from_the_defect_Å": 2.61, "in_the_perfect_film": "Zn at 1.94 Å (4 O), Zn at 1.96 Å (4 O), Zn at 1.99 Å (4 O), Zn at 2.00 Å (4 O)", "moved_from_there_Å": 0.18, "in_the_perfect_film_in_r²SCAN": {"C_Q_MHz": -2.0, "η": 0.63}, "C_Q_MHz": {"r²SCAN": -2.14, "LAK": -2.02, "HSE06": -2.27}, "η": {"r²SCAN": 0.05, "LAK": 0.1, "HSE06": 0.05}}, {"nucleus": "⁶⁷Zn of atom 37", "is": "the most changed metal within 4 Å", "neighbours": "O at 1.88, 1.88 and 1.90 Å; nearest metal Zn at 2.63 Å", "from_the_defect_Å": 2.14, "in_the_perfect_film": "O at 1.90, 1.93, 1.99 and 1.99 Å; nearest metal Zn at 2.72 Å", "moved_from_there_Å": 0.17, "in_the_perfect_film_in_r²SCAN": {"C_Q_MHz": 22.0, "η": 0.26}, "C_Q_MHz": {"r²SCAN": 57.4, "LAK": 58.4, "HSE06": 58.2}, "η": {"r²SCAN": 0.09, "LAK": 0.09, "HSE06": 0.1}}], "other_atoms_within_4_Å": {"columns": "the atom (and its neighbours), its distance from the defect in Å, C_Q in MHz in the perfect film in r²SCAN, the same here in r²SCAN, LAK and HSE06, and η here in r²SCAN", "rows": ["In 4 (5 O, was 6 O) 2.18 -329 93 90 101 0.62", "In 10 (5 O, was 6 O) 2.58 -158 232 229 246 0.30", "O 86 (In2Zn) 2.66 4.06 4.80 4.54 4.98 0.34", "Zn 42 (4 O) 2.81 17.0 44.2 44.9 44.8 0.48", "O 90 (InZn3) 2.88 2.51 3.29 3.10 3.42 0.35", "O 147 (In3) 2.91 4.59 5.49 5.12 5.74 0.13", "O 100 (In4) 2.94 -3.40 4.59 4.30 4.87 0.78", "O 87 (In4) 2.99 1.80 -3.22 -3.07 -3.39 0.88", "Zn 67 (4 O) 3.09 15.9 12.7 13.0 12.9 0.69", "O 110 (In2Zn2) 3.16 -1.21 -3.64 -3.45 -3.85 0.15", "O 77 (Zn4) 3.23 3.02 -3.23 -3.06 -3.40 1.00", "Zn 55 (4 O) 3.58 18.3 16.5 16.7 17.0 0.84", "O 152 (In2Zn2) 3.62 -2.31 2.01 1.90 2.11 0.55", "O 108 (InZn3) 3.74 -2.25 -1.50 -1.47 -1.55 0.90", "Zn 70 (4 O) 3.82 -8.2 -10.8 -11.0 -11.2 0.36", "O 85 (InGaZn) 3.83 5.04 5.01 4.55 5.25 0.43", "O 73 (In2Ga2) 3.89 3.03 2.73 2.63 2.80 0.16", "In 23 (5 O) 3.92 -121 -122 -120 -129 0.85"]}, "run_times": ["r²SCAN ground state, with core levels and field gradients, in VASP, 2 runs (161 to 162 atoms): 634 to 915 s each on 16 vCPUs (AMD EPYC, Intel Xeon).", "LAK ground state, with core levels and field gradients, in VASP (161 atoms): 1,145 s on 16 vCPUs (AMD EPYC).", "HSE06 ground state, with core levels and field gradients, in VASP (161 atoms): 2,896 s on 16 vCPUs (Intel Xeon)."]}